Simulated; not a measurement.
{"formula": "K2PmSmS4", "space_group": "P2/m", "property": "refractive index and optical absorption", "method": {"name": "r²SCAN+rVV10 by independent particles, moved to HSE06's gap, without excitons, local fields, phonons or spin–orbit coupling", "program": "our DFT code", "known_error": "We have no test with 4f electrons held in the core, and in our tests on 54 other crystals with direct gaps over 1.2 eV, it missed the refractive index measured below the gap by 3% on average."}, "notes": ["The 4f electrons of Pm and Sm are held in the core, so every transition from or to them is missing, and the real crystal can absorb light below these onsets.", "The onsets share the error of HSE06's gap. In our tests on six semiconductors with 4f electrons in the core, HSE06's gap was narrower than the measured one, mostly an edge of absorption, by 0.35 eV on average and by up to 0.6.", "The remaining notes are on the crystal's structure and ground state.", "Pm and Sm are calculated as trivalent, with their 4f electrons held in the core, so those moments and levels are left out. Their PAW files are pslibrary's, regenerated with an added f projector that was set by agreement with VASP.", "Sm's empty 4f level may really lie below the conduction band, and narrow the gap.", "The gap in r²SCAN+rVV10 is usually too narrow, unless a real 4f level lies inside it."], "structure": {"cell": {"a": 7.144, "b": 4.124, "c": 7.661, "beta": 108.11}, "sites": [["K", "1a", 0, 0, 0], ["K", "1e", 0.5, 0.5, 0], ["Pm", "1f", 0, 0.5, 0.5], ["Sm", "1g", 0.5, 0, 0.5], ["S", "2m", 0.2379, 0, 0.7094], ["S", "2n", 0.2652, 0.5, 0.2913]], "relaxed_in": "r²SCAN+rVV10", "starting_structure": "a calculated one from the Alexandria database"}, "values": {"refractive_index_at_long_wavelengths": 2.17, "electronic_permittivity": 4.73, "refractive_index_at_589_nm": 2.28, "refractive_index_at_589_nm_by_polarisation": {"perpendicular to the ab plane": 2.18, "along b": 2.33, "along a": 2.33}, "birefringence_at_long_wavelengths": 0.116, "birefringence_at_589_nm": 0.148, "abbe_number": 14, "onset_of_direct_absorption_at_1_per_μm_eV": 3.65, "onset_above_band_gap_eV": 0.52, "onset_of_direct_absorption_at_10_per_μm_eV": 3.75, "direct_absorption_at_589_nm_per_μm": 0, "efficiency_of_an_ideal_solar_cell_0.5_μm_thick_by_direct_absorption_percent": 0.6}, "ground_state": {"method": "r²SCAN+rVV10", "program": "our DFT code", "energy_above_hull_meV_per_atom": 0, "magnetic_order_without_4f_moments": "none"}, "notes_on_the_results": {"notes": ["Every transition is moved up by 0.60 eV, which makes the least direct gap 3.14 eV, as in HSE06. That is also its band gap, to within 0.02 eV.", "The transition across r²SCAN+rVV10's least direct gap, at Γ, is forbidden or nearly so: its Kane energy 2|p|²/m is under 0.01 eV. The first transition at that point whose mean Kane energy is 1 eV or more lies 0.56 eV higher.", "Direct absorption that is under 1 per μm, but can still matter in a thick piece, begins at the least direct gap of 3.14 eV.", "The polarisations' onsets lie close together: their spread, from where one reaches 1 per μm to where all do, is 0.05 eV.", "Up to 10 eV, the mean ε₂, smoothed by 0.1 eV, has peaks of 6.9 at 4.4 eV, 8.4 at 7.3 eV and 7.3 at 8.1 eV.", "Sunlight (AM1.5G) offers 1.2 mA/cm² above the band gap of 3.13 eV, of which a film 500 nm thick on a mirror, with no reflection at its front, absorbs 0.2. With only the radiative loss of a perfect absorber with that gap, a film's efficiency would be 0.6%."]}, "run_times": {"this_property": ["Our DFT code, HSE06 single point with band energies (8 atoms, 50 k-points, bands at 5 k-points): 66 s on 16 vCPUs (Intel Xeon).", "Our DFT code, r²SCAN+rVV10 single point with independent-particle optics (8 atoms, 80 k-points, 81 bands, k·p interpolation between the k-points): 34 s on 4 vCPUs (AMD EPYC).", "Our DFT code, r²SCAN+rVV10 single point with independent-particle optics (8 atoms, 80 k-points, 1 k-point for the optics, 28 empty bands): 16 s on 4 vCPUs (AMD EPYC).", "Together these used 21 vCPU-minutes."]}}